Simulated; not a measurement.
{"formula": "Pd4Pt2B", "space_group": "Fddd", "property": "electric field gradients and quadrupole couplings", "method": {"name": "r²SCAN", "program": "our DFT code", "known_error": "These runs use's own PAW data, which differ from the ground state's."}, "notes": ["The gradients are for atoms at rest. Vzz is the tensor's principal value of largest size. A coupling is the size of eQVzz/h, for the isotope's tabulated quadrupole moment Q (Stone, IAEA, INDC(NDS)-0833, 2021).", "Spin–orbit coupling is left out, which can move the gradients at and beside Pt. In our tests it moved some heavy elements' by next to nothing, and Bi's in Bi₂Se₃ by over half.", "We haven't compared a gradient at Pt with measurement, so the known error doesn't cover it."], "caution": "Some of these results are doubtful; see the notes after them.", "structure": {"origin_choice": 2, "cell": {"a": 5.764, "b": 7.993, "c": 17.169}, "sites": [["Pd", "32h", 0.1173, 0.3745, 0.9602], ["Pt", "16f", 0.125, 0.3797, 0.125], ["B", "8a", 0.125, 0.125, 0.125]], "relaxed_in": "r²SCAN", "starting_structure": "a calculated one, made by putting other elements into a structure from the Materials Project or the Crystallography Open Database and relaxing it with the learned potential PET-OMat"}, "values": {"sites": {"Pd": {"Vzz_1e21_V_per_m2": 3.55, "asymmetry": 0.11, "isotope": "105Pd", "quadrupole_coupling_size_MHz": 56.7, "highest_NQR_line_MHz": 17.0}, "Pt": {"Vzz_1e21_V_per_m2": 3.53, "asymmetry": 0.8, "Vzz_axis": "along b (towards a neighbouring B)"}, "B": {"Vzz_1e21_V_per_m2": -0.62, "asymmetry": 0.08, "isotope": "11B", "quadrupole_coupling_size_MHz": 0.605, "highest_NQR_line_MHz": 0.303}}}, "ground_state": {"method": "r²SCAN", "program": "our DFT code", "energy_above_hull_meV_per_atom": 3, "magnetic_order": "none"}, "notes_on_the_results": {"notes": ["At Pt, a coarser mesh of k-points changes the gradient by 12%.", "By Löwdin's projections in our DFT code, Pt's d orbitals hold 8.99 electrons, and dxy + dx²−y² − (dxz + dyz)/2 − dz² is +0.21, with z along the axis of Vzz. These counts move charge from anions to cations, so they compare only between sites with like neighbours, and to about 0.03 electron. A positive imbalance makes Vzz more positive, but uneven p orbitals, which aren't counted, often outweigh it.", "The gradient at Pd and Pt is what is left of large parts that cancel. In our repeats of gradients over 0.3 × 10²¹ V/m² that passed our other checks, our DFT code's and VASP's sizes differed by over a quarter at 3 of 36 sites of Pd.", "At Pd and B, a coarser mesh of k-points may change the gradient by up to a quarter, or by 0.04 × 10²¹ V/m² where it is small.", "Where the asymmetry is near 1, Vzz's sign and axis say little."]}, "run_times": {"this_property": ["Our DFT code, r²SCAN single point with electric field gradients (14 atoms, 1,008 k-points): 74 s on 4 vCPUs (Intel Xeon).", "Our DFT code, r²SCAN single point with electric field gradients on a coarser k-mesh as a check (14 atoms, 432 k-points): 63 s on 4 vCPUs (Intel Xeon).", "Our DFT code, r²SCAN single point (14 atoms, 432 k-points): 19 s on 16 vCPUs (AMD EPYC).", "Together these used 14 vCPU-minutes."]}}